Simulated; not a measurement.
{"property": "XPS core-level shifts at a defect", "host": "4H-SiC", "formula": "SiC", "space_group": "P6_3mc", "defect": "B on a site of Si next to F on a site of C", "symbol": "B_Si–F_C(0)", "charge": 0, "series": ["Core-level shifts of F in 4H-SiC", "Core-level shifts of B in 4H-SiC", "Core-level shifts of the host's atoms around a guest on a site of Si next to F on a site of C in 4H-SiC"], "method": "Every value is calculated by DFT, and not measured, in the plane-wave PAW program VASP 6.6.1. The cell has 160 sites, on a lattice from r²SCAN in our DFT code, with one mean-value k-point, a cutoff of 410 eV and the PAW files B_GW, C, F and Si_GW. The start is the lowest state of this charge in an earlier search of many sites, shapes and spins, in r²SCAN and HSE06. Its relaxation is in the meta-GGA r²SCAN, as a closed shell. That state's bonds, charges and core levels are used to choose at most three atoms, within 5.5 Å of the defect. On that structure, r²SCAN, the screened hybrid HSE06 and the GGA PBEsol give each one's binding energy as the difference of two total energies (ΔSCF), without and with a whole core hole. Its electron leaves the cell, the valence electrons relax, and the atoms and the other core electrons are held. The hole has no spin, and there is no spin–orbit coupling. Such an energy holds a constant of the PAW file, so only its shift is given, from a reference in the same supercell. Our own code aligns each cell with the perfect one by its far atoms' core levels, and takes out the potential of a charged defect's images, as Kumagai and Oba's point charges (Phys. Rev. B 89, 195205) in the crystal's calculated static permittivity. Bader charges are from critic2, with the smooth valence density summed in the whole density's basins, so they can differ from all-electron ones. The warm-ups start from neutral atoms' density, which in a charged cell draws a harmless warning from VASP's mixer (BRMIX).", "definitions": "A positive shift is to a higher binding energy. It's that between two peaks of one sample, with one Fermi level, in the limit of few defects. A defect that moves the Fermi level also moves all the peaks together, which isn't counted. A charged defect's own potential is counted, with no screening by free carriers or by a nearby defect of the other sign. The initial-state part is from the Kohn–Sham core level in the ground state, and the screening part is the rest, which is negative where the electrons screen the hole better than at the reference. The final state is the one that an SCF with a closed shell reached, and there are no satellites, widths or intensities. Few atoms lie beside a dilute defect, so a shift doesn't show that its peak could be seen. A small v is a vacancy.", "lab_check": "This method missed its lab check, whose mark was a mean miss of 25%. On 36 shifts of a host's atom with one or two known bonds changed, r²SCAN's mean miss was 0.63 eV, or 56% of the measured shifts' mean size (59% in HSE06 and 52% in PBEsol). Of the 34 that were measured at 0.3 eV or more, it gave 33 the right sign and 1 almost no shift, but it gave the smaller shift of Si–H in silicon the wrong sign. All are lines of O, C, Si, Ge or As, so no metal's line was checked, and none was measured at a lone defect in a bulk crystal. They are of the same bond at a surface, at an interface or in a film, where its strain, screening and charge differ. Our shift was too large in 13 of the 14 where our defect was charged (mostly O–H), and too small in 15 of the 22 where it was neutral. On 6 shifts between two forms of a guest, mostly in heavily doped or implanted samples, r²SCAN's mean miss was 2.55 eV (89%), with every sign right. Most of that miss is from two shifts in SiO₂ between forms of opposite charge, which it made about 2.5 times too large.", "known_error": "In our tests in r²SCAN, a cell about twice as large moved 35 shifts at 16 charged defects by a mean 0.02 eV (1.5% of their mean size) and at most 0.08, and 12 shifts at 6 neutral ones by a mean 0.04 eV (6%) and at most 0.15, at a deep defect in silicon. A cutoff of 600 eV with harder PAW files for the light elements moved 20 shifts by a mean 0.01 eV (0.7%). Like atoms' core levels in the perfect cells differ by up to 0.04 eV, and mostly by under 0.01, so a shift of under 0.1 eV means little. Searching 61 defects again, with three times the random moves, found a lower state at 7 of their 183 stable charges (4%).", "notes": ["In our test on one pair of gas molecules, the frozen core of this PAW file for B made the B 1s shift 7% larger than all-electron ΔSCF's in PySCF.", "In our tests on a few gas molecules, the frozen core of this PAW file for Si made Si 2p shifts about 10% larger than all-electron ΔSCF's in PySCF with bonds to F or Cl, and about 20% with bonds to O."], "lines": [{"line": "F 1s", "atom": "F1", "which": "the defect's own F", "neighbours_in_r²SCAN": "1 Si at 1.64 Å", "Bader_charge_in_r²SCAN_e": -0.93, "against": "the line of F_C(+1) in the same crystal", "shift_eV": {"r²SCAN": -1.75, "HSE06": -1.76, "PBEsol": -1.66}, "agreement_between_methods": "The three methods agree on the sign. They span 0.10 eV, or 6% of their mean size.", "parts_in_r²SCAN_eV": {"initial_state": -1.78, "screening": 0.03}, "alignment_and_images_included_in_r²SCAN_eV": -0.41, "reference_sites_in_r²SCAN": [{"neighbours": "2 Si at 1.79 to 1.80 Å", "Bader_charge_e": -0.99}]}, {"line": "B 1s", "atom": "B2", "which": "the defect's own B", "neighbours_in_r²SCAN": "3 C at 1.64 to 1.66 Å", "Bader_charge_in_r²SCAN_e": 1.82, "against": "the line of B_Si(-1) in the same crystal", "shift_eV": {"r²SCAN": 0.97, "HSE06": 1.1, "PBEsol": 0.82}, "agreement_between_methods": "The three methods agree on the sign. They span 0.28 eV, or 29% of their mean size.", "parts_in_r²SCAN_eV": {"initial_state": 1.01, "screening": -0.04}, "alignment_and_images_included_in_r²SCAN_eV": 0.34, "reference_sites_in_r²SCAN": [{"neighbours": "4 C at 1.77 to 1.78 Å", "Bader_charge_e": 1.7}]}, {"line": "Si 2p", "atom": "Si5", "which": "the Si whose bonds the defect changes most, or one of several such, which is on or near a site of its own, 1.6 Å from the nearest part of the defect", "neighbours_in_r²SCAN": "1 F at 1.64 Å and 3 C at 1.83 to 1.85 Å", "Bader_charge_in_r²SCAN_e": 2.86, "against": "the line of Si on the same kind of site in the perfect crystal", "shift_eV": {"r²SCAN": 0.79, "HSE06": 0.79, "PBEsol": 0.7}, "shift_from_the_mean_line_of_all_its_sites_eV": {"r²SCAN": 0.77, "HSE06": 0.77, "PBEsol": 0.68}, "agreement_between_methods": "The three methods agree on the sign. They span 0.09 eV, or 12% of their mean size.", "parts_in_r²SCAN_eV": {"initial_state": 0.6, "screening": 0.19}, "alignment_and_images_included_in_r²SCAN_eV": -0.08, "reference_sites_in_r²SCAN": [{"is_this_atom's": true, "share": 0.5, "neighbours": "4 C at 1.88 to 1.89 Å", "Bader_charge_e": 2.74, "shift_from_the_mean_eV": -0.02}, {"share": 0.5, "neighbours": "4 C at 1.89 to 1.90 Å", "Bader_charge_e": 2.73, "shift_from_the_mean_eV": 0.02}]}], "structure_in_r²SCAN": {"shape": "One F lies 0.77 Å from a 4-fold site of C, with 1 Si at 1.64 Å. One B lies 0.47 Å from a 4-fold site of Si, with 3 C at 1.64 to 1.66 Å. Those two atoms are 2.23 Å apart. The site of C that holds F is of kind 2 of 2, which has 4 Si at 1.89 Å in the perfect crystal. The site of Si that holds B is of kind 2 of 2, which has 4 C at 1.89 to 1.90 Å in the perfect crystal.", "largest_force_eV_per_Å": 0.03, "triplet_above_the_closed_shell_at_this_structure_and_k_point_eV": 2.25, "nearest_and_most_shifted_atoms": {"columns": "atom, x, y and z (Å from the defect's middle), Bader charge (e), and initial-state shift (eV; B 1s, C 1s, F 1s and Si 2p) from its own site in the perfect crystal, or for one of the defect's own atoms from its reference", "rows": ["F1 0.759 -0.440 -0.687 -0.93 -1.78", "B2 -0.759 0.441 0.687 +1.82 +1.01", "C3 -0.423 1.877 -0.022 -2.61 +0.08", "C4 -1.845 -0.564 -0.023 -2.61 +0.07", "Si5 1.112 -0.639 -2.278 +2.86 +0.60", "C6 -0.407 0.238 2.299 -2.60 +0.24", "Si7 1.344 -2.385 0.648 +2.07 +0.03", "Si8 2.745 0.030 0.648 +2.07 +0.02", "C9 -0.411 -1.569 -2.681 -2.75 -0.08", "C10 1.158 1.144 -2.679 -2.75 -0.08", "Si11 -1.922 2.876 0.558 +2.72 -0.05", "Si12 -3.460 0.233 0.556 +2.72 -0.03", "Si13 -1.904 -0.666 3.050 +2.72 -0.03", "Si14 -0.370 1.986 3.051 +2.72 -0.03", "C15 2.694 -1.550 -2.591 -2.74 +0.30", "Si16 -1.898 -0.641 -1.944 +2.71 +0.06", "C17 -0.280 -3.225 -0.071 -2.66 +0.32", "C18 2.665 1.854 -0.072 -2.66 +0.32", "Si19 1.146 -0.660 3.030 +2.71 +0.14", "Si20 2.716 -1.565 -4.510 +2.72 +0.16", "C21 1.166 -0.670 -5.132 -2.73 +0.14"]}, "references": {"B_Si(-1)": "One B lies on a 4-fold site of Si, with 4 C at 1.77 to 1.78 Å. The site of Si that holds B is of kind 2 of 2, which has 4 C at 1.89 to 1.90 Å in the perfect crystal.", "F_C(+1)": "One F lies 0.86 Å from a 4-fold site of C, with 2 Si at 1.79 to 1.80 Å. The site of C that holds F is of kind 2 of 2, which has 4 Si at 1.89 Å in the perfect crystal."}, "primitive_cell_Å": ["3.0779 0.0000 0.0000", "-1.5390 2.6655 0.0000", "0.0000 0.0000 10.0772"], "supercell_matrix": [[0, 4, 0], [2, -1, -1], [-5, -2, 0]], "nearest_image_Å": 12.3}, "run_times": ["r²SCAN relaxation in VASP, with core levels and a triplet's single point, 3 runs (160 atoms): 277 to 634 s each on 16 vCPUs (AMD EPYC).", "r²SCAN relaxation of the perfect cell in VASP, with core levels and Bader charges (160 atoms): 369 s on 16 vCPUs (AMD EPYC).", "r²SCAN single point in VASP, and its Bader charges in critic2, 4 runs (160 atoms): 179 to 231 s each on 16 vCPUs (AMD EPYC, Intel Xeon).", "r²SCAN single points without a core hole and with each, in VASP, from a semilocal warm-up, 5 runs (160 atoms): 379 to 752 s each on 16 vCPUs (AMD EPYC, Intel Xeon).", "HSE06 single point without a core hole, in VASP, from a semilocal warm-up, 4 runs (160 atoms): 336 to 651 s each on 16 vCPUs (AMD EPYC, Intel Xeon).", "HSE06 single point with a core hole, in VASP, from a semilocal warm-up, 9 runs (160 atoms): 397 to 755 s each on 16 vCPUs (AMD EPYC).", "PBEsol single points without a core hole and with each, in VASP, from a semilocal warm-up, 5 runs (160 atoms): 191 to 667 s each on 16 vCPUs (AMD EPYC, Intel Xeon).", "PBEsol single point without a core hole, in VASP, from a semilocal warm-up (160 atoms): 72 s on 16 vCPUs (AMD EPYC)."]}